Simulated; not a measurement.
{"formula": "LaMgON", "space_group": "Pca2_1", "property": "elastic stiffness", "method": {"name": "r²SCAN, from the stresses under strains of about 1% with the atoms relaxed, at 0 K", "program": "dft", "known_error": "In our tests of r²SCAN on semiconductors and insulators without moments, the bulk modulus was typically 6% from the measured one (167 crystals), and the shear modulus 4%, mostly too high (57)."}, "notes": ["The constants are the independent ones, in Voigt's notation, with x along a and y in the plane of a and b.", "The first three moduli are a polycrystal's, as Hill's means of Reuss's and Voigt's bounds, and they give the sound speeds and the Debye temperature. The hydrostatic bulk modulus is a single crystal's, in the limit of zero pressure. The minimum conductivity is Cahill's estimate of what vibrations alone would carry in the same solid fully disordered, at high temperature, and isn't the crystal's.", "An elastically stable crystal can still have unstable vibrations.", "The remaining notes are on the crystal's structure and ground state.", "The gap in r²SCAN is typically 20 to 30% too narrow, by our tests."], "structure": {"cell": {"a": 5.748, "b": 8.114, "c": 5.39}, "sites": [["La", "4a", 0.0286, 0.1527, 0], ["Mg", "4a", 0.0659, 0.6023, 0.0156], ["O", "4a", 0.1163, 0.5799, 0.3775], ["N", "4a", 0.0457, 0.1484, 0.473]], "relaxed_in": "r²SCAN", "starting_structure": "a calculated one from the Open Quantum Materials Database"}, "values": {"bulk_modulus_GPa": 99.2, "shear_modulus_GPa": 41.4, "young_modulus_GPa": 109, "poisson_ratio": 0.32, "elastically_stable": true, "elastic_constants_GPa": {"C11": 105, "C12": 85.6, "C13": 66.7, "C22": 159, "C23": 96.9, "C33": 174, "C44": 53.6, "C55": 50.4, "C66": 53.9}, "density_g_per_cm3": 5.1, "hydrostatic_bulk_modulus_GPa": 94.3, "bulk_modulus_bounds_GPa": [94.3, 104], "shear_modulus_bounds_GPa": [38.6, 44.2], "universal_anisotropy_index": 0.83, "bulk_over_shear_modulus": 2.4, "young_moduli_along_x_y_z_GPa": [56.8, 75.7, 111], "linear_compressibilities_along_x_y_z_per_TPa": [7.26, 0.87, 2.48], "longitudinal_sound_speed_km_per_s": 5.5, "transverse_sound_speed_km_per_s": 2.85, "mean_sound_speed_km_per_s": 3.19, "debye_temperature_K": 379, "minimum_lattice_thermal_conductivity_W_per_m_K": 0.99}, "ground_state": {"method": "r²SCAN", "program": "dft", "energy_above_hull_meV_per_atom": 87, "magnetic_order": "none"}, "run_times": {"this_property": ["r²SCAN relaxation in a fixed cell for the elastic constants, 7 runs (16 atoms, 72 k-points): from 13 s (4 steps) to 25 s (5 steps) on 16 vCPUs (AMD EPYC), summing to 2.4 min."]}}